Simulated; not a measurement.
{"material": "amorphous SiO₂/largely crystalline HfO₂ with an oxide layer of 75% Sn and 25% Ca", "family": "dipole layers between amorphous silica and largely crystalline hafnia", "design": {"dopant": "Ca", "codopant": "Sn", "share": 75}, "added_cations_1e14_per_cm2": {"Ca": 1.81, "Sn": 5.44}, "method": "Learned potentials made this structure. NEP89 quenched the two films, and PET-MAD relaxed them, and then, with every mass set to 25 u, melted the middle of the stack at 5000 K, held it at 3200 K for 4.5 ps, cooled it to 1400 K in 9 ps and then to 100 K, and relaxed it. r²SCAN at 500 eV (PAW, Γ point, dipole correction) then relaxed it for up to 12 steps, towards 0.12 eV/Å. Atoms tagged 0 stayed where the potentials put them, and those tagged 2 moved as one body. The undoped stacks' and crystalline oxides' values were calculated beforehand in the DFT code, with the same PAW files. A threshold shift is the vacuum step of a blank, which is the same stack with a layer of HfO₂, less this stack's.", "check_against_measurements": "This method missed its check: for six elements, differences between mean shifts were 0.32 V off, where 0.25 was allowed and predicting no change gives 0.44. That supports a large change's direction, and not its size. The other quantities are unchecked. No measured shift was compared for Ca. No measured shift was compared for Sn.", "limits": "There is no silicon channel, gate metal or fixed charge, and the layer was put at the interface by hand. The potentials have no explicit long-range electrostatics. PET-MAD's energies favour large dipoles more than r²SCAN's do, so it probably exaggerates differences between layers. The slab's free faces can set its gap. The melt's height is fixed by an assumed volume for each oxide, which the added thickness mostly repeats.", "note": "This is one small glass. Its step scatters from glass to glass by 0.6 to 1.2 V, depending on the layer, so only the mean of many is a prediction. A state's shares are as the DFT code divides it among the atoms, and another division would give other shares.", "zero_of_the_shifts": "The blank only adds HfO₂ to HfO₂, which should shift nothing, yet its vacuum step lies 0.26 ± 0.05 V from that of the stack with no layer, for an unknown cause. So the zero of these shifts is unsure by about that much, and those from the blank were mostly more negative than the measured ones. This layer's mean shift is negative from the blank and positive from the stack with no layer, so the calculation doesn't show which way it moves a threshold.", "threshold_shift_of_all_cells_V": {"mean": -0.205, "standard_error": 0.081, "cells": 120, "mean_from_the_stack_with_no_layer": 0.043}, "r2SCAN": {"vacuum_step_hafnia_less_silica_eV": -0.214, "slab_gap_eV": 2.473, "highest_filled_state_shares": {"O": 0.96, "Si": 0.0, "Hf": 0.04, "Sn": 0.0, "Ca": 0.0}, "lowest_empty_state_shares": {"O": 0.6, "Si": 0.04, "Hf": 0.02, "Sn": 0.32, "Ca": 0.01}, "threshold_shift_V": -0.841, "largest_force_left_eV_per_angstrom": 0.08, "dopants": {"Ca": {"effective_coordination_number": 4.89, "oxygen_bond_angstrom": 2.365, "share_of_its_oxygens_on_Si": 0.6, "share_of_its_oxygens_on_Hf": 0.5}, "Sn": {"effective_coordination_number": 4.87, "oxygen_bond_angstrom": 2.014, "share_of_its_oxygens_on_Si": 0.36, "share_of_its_oxygens_on_Hf": 0.5}}, "Si_O_Si_bridges": 41, "oxygens_on_one_Si": 14, "O_O_bonds": 0}, "structure_from_the_learned_potentials": {"cell_angstrom": [10.5, 10.5, 29.0], "elements": "O Si O O O Si Si Si Si O O Si O O Si O O Si O O O Si O O O O O Si Si Si O O O O O Si O Si O Si O O O Si Si O O O Si Si O O Si O Si O O O O O O Si O O Si O O O O O O Si Hf O O Hf O Hf O Hf O O Hf O Hf O O O O O Hf Hf Hf O O Hf O O O Hf O Hf O Hf O O O O Hf Hf Hf Hf O Hf O O O Hf O O O O O Hf O Hf O O O O Hf O O O O Hf O O O O O Hf O O Sn O O O O O O Ca Sn O O O Ca Sn O O O O Sn Sn O Sn", "tags": "0001011010000111101011011110001101000101110000011001111010000110010101112222112111222211111122212211222211112211122221122121221111122111212222111111111111111111111111", "positions_angstrom": [[9.705, 2.914, 5.249], [5.353, 4.503, 6.66], [2.316, 9.972, 5.774], [6.174, 3.65, 10.52], [0.91, 6.389, 7.59], [3.108, 2.367, 16.337], [5.731, 9.744, 11.507], [0.956, 6.766, 5.991], [1.547, 7.365, 11.547], [6.154, 0.969, 7.856], [7.594, 1.298, 5.687], [10.492, 2.656, 8.4], [0.578, 3.699, 7.304], [7.958, 8.562, 10.494], [4.822, 2.867, 10.994], [1.711, 7.402, 9.93], [2.149, 10.353, 10.439], [9.18, 1.547, 6.026], [5.485, 9.894, 9.888], [6.654, 5.392, 6.281], [1.157, 3.289, 11.57], [2.661, 10.014, 11.977], [1.204, 1.643, 8.778], [6.745, 1.798, 14.681], [0.668, 3.924, 18.199], [6.936, 0.2, 12.032], [9.552, 4.738, 11.994], [7.882, 5.614, 7.286], [3.874, 9.891, 6.311], [2.011, 6.292, 8.776], [4.071, 2.68, 15.038], [6.651, 6.228, 10.055], [5.508, 2.968, 6.143], [1.87, 5.831, 11.987], [10.183, 0.298, 5.676], [0.75, 9.684, 6.239], [4.953, 0.424, 5.608], [7.912, 7.179, 9.571], [9.308, 1.839, 7.624], [2.152, 4.481, 11.114], [10.172, 9.92, 10.066], [3.64, 3.897, 11.293], [0.666, 5.363, 5.167], [6.073, 1.426, 6.29], [3.725, 6.947, 6.473], [9.153, 5.271, 6.442], [5.13, 4.514, 8.281], [2.034, 4.859, 9.526], [10.03, 3.335, 11.363], [10.303, 4.247, 5.983], [4.221, 5.457, 6.016], [9.837, 3.262, 9.75], [0.994, 0.036, 9.274], [0.076, 8.04, 11.883], [6.346, 4.755, 9.372], [3.804, 10.355, 7.875], [9.27, 2.086, 12.112], [2.442, 7.147, 5.537], [4.506, 8.368, 6.236], [0.769, 9.697, 7.873], [0.193, 8.203, 5.774], [6.274, 0.377, 18.771], [5.818, 8.335, 12.338], [7.91, 7.113, 7.937], [4.909, 0.551, 8.824], [2.607, 8.387, 12.196], [7.689, 4.542, 8.507], [4.462, 1.783, 9.832], [3.37, 6.848, 8.069], [4.288, 10.346, 12.09], [9.532, 6.999, 9.827], [9.643, 8.473, 10.604], [0.839, 6.593, 23.394], [0.83, 2.591, 21.826], [0.839, 5.116, 22.01], [4.337, 1.339, 23.406], [7.458, 9.834, 18.474], [9.691, 7.427, 16.087], [2.588, 5.442, 23.826], [0.688, 2.307, 19.512], [8.169, 3.7, 17.994], [9.0, 8.179, 17.813], [6.086, 4.002, 22.3], [6.089, 0.191, 23.833], [0.835, 1.336, 23.406], [7.835, 10.37, 22.012], [2.527, 1.253, 19.833], [2.61, 9.017, 20.194], [0.904, 0.977, 17.955], [0.145, 5.936, 14.772], [6.357, 5.927, 17.097], [4.356, 2.256, 19.775], [7.837, 6.592, 23.397], [4.333, 7.84, 21.819], [0.837, 10.371, 22.005], [9.301, 5.303, 18.544], [2.586, 2.633, 23.78], [7.832, 2.592, 21.82], [6.759, 1.692, 17.88], [7.876, 2.522, 16.348], [6.089, 7.882, 23.774], [7.836, 1.341, 23.404], [4.338, 10.367, 22.017], [2.587, 4.0, 22.304], [9.486, 3.819, 20.176], [4.657, 0.46, 18.608], [9.377, 1.319, 19.399], [6.266, 4.184, 16.086], [6.086, 9.254, 22.302], [9.586, 9.257, 22.29], [9.692, 10.197, 17.94], [4.2, 7.71, 19.562], [8.204, 6.85, 13.908], [4.337, 6.587, 23.401], [2.58, 7.885, 23.771], [9.579, 2.636, 23.782], [7.832, 7.842, 21.812], [0.804, 7.774, 19.71], [0.984, 9.031, 18.185], [9.588, 5.447, 23.824], [4.336, 5.116, 22.011], [3.659, 2.954, 17.775], [9.587, 7.887, 23.761], [2.644, 10.26, 18.344], [4.333, 2.588, 21.821], [2.585, 9.253, 22.296], [5.97, 3.636, 20.127], [5.313, 2.403, 12.51], [9.464, 3.629, 15.337], [5.989, 8.614, 20.126], [7.932, 8.058, 19.636], [9.588, 0.192, 23.822], [6.087, 5.441, 23.825], [9.686, 6.598, 19.987], [10.257, 9.285, 15.836], [7.752, 2.624, 19.715], [2.582, 0.19, 23.825], [4.727, 5.958, 18.451], [7.836, 5.119, 22.009], [0.839, 7.841, 21.808], [6.084, 2.633, 23.775], [9.585, 4.004, 22.305], [2.799, 3.774, 20.092], [9.645, 9.178, 20.146], [9.046, 5.03, 13.885], [5.03, 5.516, 13.435], [3.072, 0.713, 16.345], [7.371, 6.267, 18.878], [2.666, 5.155, 16.501], [3.823, 8.649, 17.941], [1.61, 2.736, 15.783], [0.686, 0.682, 15.143], [0.804, 4.551, 16.155], [8.331, 5.935, 16.563], [0.268, 6.264, 17.392], [6.309, 1.1, 20.233], [4.243, 0.565, 14.303], [2.936, 4.93, 18.436], [5.924, 7.274, 15.699], [9.112, 1.05, 16.49], [7.366, 3.945, 13.361], [2.385, 6.502, 19.559], [6.229, 7.037, 13.761], [7.408, 1.949, 12.776], [2.118, 0.281, 13.275], [5.51, 3.802, 14.28]]}, "structure_after_r2SCAN": {"cell_angstrom": [10.5, 10.5, 29.0], "elements": "O Si O O O Si Si Si Si O O Si O O Si O O Si O O O Si O O O O O Si Si Si O O O O O Si O Si O Si O O O Si Si O O O Si Si O O Si O Si O O O O O O Si O O Si O O O O O O Si Hf O O Hf O Hf O Hf O O Hf O Hf O O O O O Hf Hf Hf O O Hf O O O Hf O Hf O Hf O O O O Hf Hf Hf Hf O Hf O O O Hf O O O O O Hf O Hf O O O O Hf O O O O Hf O O O O O Hf O O Sn O O O O O O Ca Sn O O O Ca Sn O O O O Sn Sn O Sn", "tags": "0001011010000111101011011110001101000101110000011001111010000110010101112222112111222211111122212211222211112211122221122121221111122111212222111111111111111111111111", "positions_angstrom": [[9.705, 2.914, 5.249], [5.353, 4.503, 6.66], [2.316, 9.972, 5.774], [6.134, 3.641, 10.469], [0.91, 6.389, 7.59], [2.844, 2.659, 15.928], [5.691, 9.803, 11.434], [0.956, 6.766, 5.991], [1.541, 7.394, 11.541], [6.154, 0.969, 7.856], [7.594, 1.298, 5.687], [10.492, 2.656, 8.4], [0.578, 3.699, 7.304], [7.972, 8.604, 10.431], [4.748, 2.883, 10.881], [1.717, 7.408, 9.922], [2.195, 10.324, 10.35], [9.18, 1.547, 6.026], [5.497, 9.921, 9.83], [6.654, 5.392, 6.281], [1.076, 3.343, 11.596], [2.651, 10.044, 11.908], [1.204, 1.643, 8.778], [6.518, 1.87, 14.51], [0.434, 4.239, 17.767], [6.91, 0.209, 11.994], [9.42, 4.803, 11.82], [7.882, 5.614, 7.286], [3.874, 9.891, 6.311], [2.011, 6.292, 8.776], [3.828, 2.862, 14.635], [6.666, 6.234, 10.05], [5.508, 2.968, 6.143], [1.848, 5.857, 11.978], [10.183, 0.298, 5.676], [0.75, 9.684, 6.239], [4.953, 0.424, 5.608], [7.922, 7.194, 9.568], [9.308, 1.839, 7.624], [2.088, 4.505, 11.108], [10.181, 9.949, 10.058], [3.572, 3.899, 11.223], [0.666, 5.363, 5.167], [6.073, 1.426, 6.29], [3.725, 6.947, 6.473], [9.153, 5.271, 6.442], [5.13, 4.514, 8.281], [1.971, 4.861, 9.515], [9.958, 3.378, 11.338], [10.303, 4.247, 5.983], [4.221, 5.457, 6.016], [9.812, 3.244, 9.728], [1.001, 0.042, 9.257], [0.07, 8.072, 11.856], [6.348, 4.773, 9.365], [3.804, 10.355, 7.875], [9.213, 2.142, 12.128], [2.442, 7.147, 5.537], [4.506, 8.368, 6.236], [0.769, 9.697, 7.873], [0.193, 8.203, 5.774], [6.032, 0.676, 18.362], [5.702, 8.313, 12.009], [7.91, 7.113, 7.937], [4.909, 0.551, 8.824], [2.6, 8.424, 12.176], [7.689, 4.542, 8.507], [4.392, 1.801, 9.739], [3.37, 6.848, 8.069], [4.268, 10.398, 12.037], [9.543, 7.012, 9.814], [9.644, 8.498, 10.577], [0.584, 6.952, 22.922], [0.576, 2.95, 21.354], [0.584, 5.476, 21.538], [4.082, 1.698, 22.934], [7.237, 10.165, 18.027], [9.507, 7.756, 15.676], [2.334, 5.802, 23.354], [0.451, 2.64, 19.093], [7.846, 4.1, 17.589], [8.757, 8.49, 17.358], [5.832, 4.362, 21.828], [5.834, 0.55, 23.361], [0.581, 1.695, 22.934], [7.58, 10.729, 21.54], [2.29, 1.586, 19.4], [2.352, 9.348, 19.72], [0.654, 1.304, 17.544], [-0.048, 6.228, 14.386], [6.165, 6.112, 16.744], [4.12, 2.574, 19.331], [7.583, 6.951, 22.925], [4.079, 8.199, 21.347], [0.582, 10.73, 21.533], [9.097, 5.626, 18.143], [2.331, 2.992, 23.308], [7.578, 2.952, 21.348], [6.548, 2.007, 17.498], [7.676, 2.822, 15.996], [5.835, 8.242, 23.302], [7.582, 1.7, 22.932], [4.083, 10.727, 21.545], [2.332, 4.36, 21.832], [9.251, 4.16, 19.712], [4.424, 0.786, 18.137], [9.128, 1.671, 18.959], [6.019, 4.393, 15.708], [5.832, 9.613, 21.83], [9.331, 9.616, 21.818], [9.45, 10.524, 17.525], [3.956, 8.05, 19.101], [7.955, 7.04, 13.438], [4.083, 6.946, 22.929], [2.326, 8.244, 23.299], [9.325, 2.996, 23.31], [7.578, 8.201, 21.34], [0.561, 8.095, 19.239], [0.736, 9.342, 17.698], [9.333, 5.807, 23.352], [4.082, 5.475, 21.539], [3.42, 3.283, 17.333], [9.333, 8.247, 23.289], [2.384, 10.582, 17.93], [4.079, 2.948, 21.349], [2.331, 9.613, 21.824], [5.707, 3.969, 19.639], [5.224, 2.385, 12.361], [9.294, 3.912, 15.057], [5.737, 8.984, 19.63], [7.688, 8.393, 19.182], [9.334, 0.552, 23.35], [5.833, 5.8, 23.353], [9.432, 6.944, 19.561], [9.997, 9.6, 15.336], [7.494, 2.95, 19.282], [2.328, 0.55, 23.353], [4.509, 6.278, 18.043], [7.582, 5.479, 21.537], [0.585, 8.201, 21.336], [5.829, 2.993, 23.303], [9.33, 4.364, 21.833], [2.54, 4.105, 19.634], [9.406, 9.523, 19.66], [8.814, 5.272, 13.643], [4.845, 5.616, 13.067], [2.778, 1.017, 15.986], [7.168, 6.595, 18.444], [2.462, 5.51, 16.079], [3.573, 8.973, 17.479], [1.388, 3.078, 15.34], [0.466, 0.99, 14.738], [0.612, 4.882, 15.775], [8.108, 6.245, 16.059], [0.056, 6.598, 17.018], [6.043, 1.416, 19.816], [4.195, 0.666, 14.237], [2.726, 5.266, 18.006], [5.635, 7.477, 15.386], [8.905, 1.351, 16.071], [7.215, 4.007, 13.168], [2.147, 6.838, 19.104], [5.987, 7.136, 13.502], [7.31, 1.996, 12.677], [2.055, 0.385, 13.112], [5.296, 3.926, 13.931]]}, "run_times": ["melt and quench of 2 cells with the learned potential PET-MAD, 64 runs (166 atoms): 2,030 to 5,473 s each on 4 vCPUs (AMD EPYC, Intel Xeon).", "r²SCAN relaxation, 126 runs (166 atoms): 122 to 878 s each on 16 vCPUs (AMD EPYC, Intel Xeon).", "HSE06 single point, 4 runs (166 atoms): 543 to 712 s each on 16 vCPUs (AMD EPYC, Intel Xeon)."]}